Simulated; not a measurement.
{"formula": "Bi6Cu3S10I", "space_group": "Pnma", "property": "relaxed structure and ground state", "method": {"name": "OFR2", "program": "VASP 6.6.1", "in_general": "The crystal is relaxed with density functional theory in VASP, a plane-wave PAW code, using OFR2, a meta-GGA functional that takes the density's Laplacian in place of the orbitals' kinetic energy, with spin. DFT starts from a learned potential's guess (PET-MAD or PET-OMat) where that lies near the starting structure, and from the starting structure too where the guess goes far. A few collinear magnetic orders are tried wherever a moment survives, and the relaxation keeps the starting symmetry unless such an order lowers it. All this is at 0 K, for perfectly ordered crystals, without zero-point energy, spin–orbit coupling, a Hubbard U or long-range dispersion forces. VASP gives the energies, forces and stresses, and our own optimiser moves the atoms and the cell, with the stress corrected for the finite cutoff. In our tests 14 of 17 magnets with up to four atoms gave a result, for 4 to 38 core-hours each, and most larger ones hadn't after three hours on 16 CPUs. Its stress missed its energy's slope by enough to move the volumes of elemental H, Mn and Fe by 4 to 5%, and its forces on Zr were noisy by up to 0.08 eV/Å. Two elements that it doesn't take here converged in it to energies that seem too low by over 0.1 eV per atom, and a compound could do the same.", "caveats": ["Spin–orbit coupling, which is left out, may narrow or close this gap. In our tests on 266 insulators with bismuth, pooled over methods from PBE and r²SCAN to hybrids and G₀W₀, it took 0.45 eV off the gap in the median, and up to 1.7.", "In our tests this functional took one or more elements, which it isn't run on, to energies that seem too low by over 0.1 eV per atom. A compound could do the same."]}, "values": {"volume_Å3_per_atom": 23.45, "density_g_per_cm3": 6.7, "formation_energy_eV_per_atom": -0.365, "band_gap_eV": 0.65, "least_direct_gap_eV": 0.65, "magnetic_order": "none"}, "structure": {"cell": {"a": 17.379, "b": 3.968, "c": 27.199}, "sites": [["Bi", "4c", 0.0114, 0.25, 0.1477], ["Bi", "4c", 0.1343, 0.25, 0.741], ["Bi", "4c", 0.2455, 0.25, 0.3462], ["Bi", "4c", 0.3381, 0.25, 0.0742], ["Bi", "4c", 0.3998, 0.25, 0.5061], ["Bi", "4c", 0.4538, 0.25, 0.9368], ["Cu", "4c", 0.0574, 0.25, 0.3113], ["Cu", "4c", 0.3168, 0.25, 0.6136], ["Cu", "4c", 0.3415, 0.25, 0.7518], ["S", "4c", 0.0305, 0.25, 0.9463], ["S", "4c", 0.0832, 0.25, 0.5123], ["S", "4c", 0.1354, 0.25, 0.0778], ["S", "4c", 0.1431, 0.25, 0.8378], ["S", "4c", 0.194, 0.25, 0.636], ["S", "4c", 0.2398, 0.25, 0.2499], ["S", "4c", 0.3768, 0.25, 0.8323], ["S", "4c", 0.3993, 0.25, 0.6789], ["S", "4c", 0.4732, 0.25, 0.2516], ["S", "4c", 0.4779, 0.25, 0.1165], ["I", "4c", 0.2509, 0.25, 0.9546]], "relaxed_in": "OFR2", "starting_structure": "a measured one from the Crystallography Open Database", "before_relaxation": {"space_group": "Pnma", "cell": {"a": 17.476, "b": 4.008, "c": 27.391}, "sites": [["Bi", "4c", 0.0088, 0.25, 0.1457], ["Bi", "4c", 0.136, 0.25, 0.7421], ["Bi", "4c", 0.2433, 0.25, 0.345], ["Bi", "4c", 0.336, 0.25, 0.0738], ["Bi", "4c", 0.3998, 0.25, 0.5067], ["Bi", "4c", 0.4566, 0.25, 0.9375], ["Cu", "4c", 0.0509, 0.25, 0.3115], ["Cu", "4c", 0.3174, 0.25, 0.6191], ["Cu", "4c", 0.3503, 0.25, 0.7523], ["S", "4c", 0.0297, 0.25, 0.9464], ["S", "4c", 0.0836, 0.25, 0.5116], ["S", "4c", 0.1372, 0.25, 0.0764], ["S", "4c", 0.1425, 0.25, 0.8371], ["S", "4c", 0.1929, 0.25, 0.635], ["S", "4c", 0.24, 0.25, 0.2498], ["S", "4c", 0.3757, 0.25, 0.834], ["S", "4c", 0.4068, 0.25, 0.679], ["S", "4c", 0.4705, 0.25, 0.2522], ["S", "4c", 0.4746, 0.25, 0.1147], ["I", "4c", 0.2506, 0.25, 0.9546]]}}, "measured": ["Measured at an unlisted temperature: a = 17.476 Å, b = 4.008 Å and c = 27.391 Å (Liang et al., Journal of Solid State Chemistry, 2015; COD 1561613). The relaxed volume is 2.2% smaller. In the measured cell, the relaxed fractional coordinates put every atom within 0.16 Å of its measured place."], "notes_on_the_results": {"notes": ["Relaxed Bi₆Cu₃S₁₀I: space group Pnma, 80 atoms in the primitive cell, 23.45 Å³ per atom, 6.70 g/cm³", "Neighbours: Bi1 has 8 S (4 at 2.66 to 2.87 and 4 at 3.32 to 3.36 Å). Bi2 has 6 S at 2.64 to 3.04 Å [BiS₆ octahedron, uneven bonds, angles 80 to 109°]. Bi3 and Bi5 have 5 S at 2.61 to 2.93 Å, 1 Cu at 3.26 to 3.40 Å and 2 I at 3.55 to 3.57 Å. Bi4 has 5 S (2 at 2.66, 1 at 2.69 and 2 at 2.94 Å), 2 Cu at 3.51 Å and 1 I at 3.59 Å [1 more S at 3.52 Å]. Bi6 has 6 S at 2.64 to 3.14 Å and 1 I at 3.56 Å. Cu1 and Cu3 have 4 S at 2.22 to 2.44 Å [CuS₄, with angles of 95 to 137°]. Cu2 has 4 S (1 at 2.22, 1 at 2.28 and 2 at 2.36 Å) and 1 Bi at 3.26 Å [CuS₄, with angles of 96, 113, 114 and 117°]. S1 and S4 have 5 Bi (3 at 2.61 to 2.84 and 2 at 3.32 to 3.36 Å). S2 has 5 Bi (1 at 2.64, 2 at 2.93 and 2 at 2.94 Å). S3 has 2 Cu at 2.36 Å (114° apart) and 3 Bi (2 at 2.85 and 1 at 2.87 Å). S5 has 1 Cu at 2.22 Å and 3 Bi (2 at 2.66 and 1 at 3.04 Å). S6 has 2 Cu at 2.44 Å and 3 Bi (1 at 2.62 and 2 at 2.96 Å). S7 has 3 Cu (1 at 2.27 and 2 at 2.36 Å) and 3 Bi (2 at 2.93 and 1 at 3.14 Å). S8 has 2 Cu at 2.22 and 2.28 Å (114° apart) and 2 Bi at 2.66 Å. S9 and S10 have 1 Cu at 2.25 to 2.40 Å and 3 Bi at 2.69 to 2.82 Å. I has 6 Bi at 3.55 to 3.59 Å. The shortest Cu–Cu distance is 3.11 Å and Bi–Bi 3.97 Å.", "Formation energy: −0.365 eV per atom, from rhombohedral Bi (space group R-3m), fcc Cu (space group Fm-3m), orthorhombic S₈ (space group Fddd) and solid I₂ (space group Cmce).", "Magnetism: no moments survive from a start with parallel spins.", "Band gap (OFR2): 0.65 eV, direct, at Γ. Spin–orbit coupling, which is left out, may narrow or close this gap. In our tests on 266 insulators with bismuth, pooled over methods from PBE and r²SCAN to hybrids and G₀W₀, it took 0.45 eV off the gap in the median, and up to 1.7."]}, "run_times": {"this_calculation": ["The learned potential PET-MAD, first guess at the structure, which DFT may not use (80 atoms): 14 s on 4 vCPUs (AMD EPYC).", "VASP, OFR2 single point (80 atoms, 5 k-points, spin-polarised, light settings): 63 min on 16 vCPUs (AMD EPYC).", "VASP, OFR2 single point (80 atoms, 32 k-points): 2.3 h on 32 vCPUs (AMD EPYC).", "The learned potential PET-OMat, finite-difference Hessian to precondition DFT's relaxation, 2 runs (80 atoms): 18 to 27 s each on 4 vCPUs.", "VASP, OFR2 relaxation, 2 runs (80 atoms): 3.0 h (12 k-points, 3 steps) and 4.2 h (8 k-points, 8 steps) on 32 vCPUs (AMD EPYC).", "VASP, OFR2 single point with band energies (80 atoms, 12 k-points, bands at 40 k-points): 4.1 h on 32 vCPUs (AMD EPYC).", "Together these used 452 vCPU-hours."]}}